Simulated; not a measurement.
{"formula": "CoTa2F12", "space_group": "P-1", "property": "band gap and magnetic moments under pressure", "method": {"name": "r²SCAN+U+rVV10 (U = 2.3 eV on Co), from cells of slightly less and more volume with the shape and atoms relaxed, at 0 K", "program": "dft", "known_error": "In our tests of r²SCAN on nine mostly stiff crystals without moments, the gap's dE/d ln V was on average 1.0 eV from the measured one and its dE/dP 7 meV per GPa, though a soft crystal's error per GPa can be many times that, and those tests say nothing of a magnet's slopes."}, "notes": ["Its molecules, chains or layers are only weakly bound to one another, so the modulus, and any slope per GPa, is rough.", "The slopes leave out spin–orbit coupling, which can change them.", "The remaining notes are on the crystal's structure and ground state.", "In our tests on five chlorides and bromides, the gap in r²SCAN with a U was up to 1.5 eV too narrow. We have tested no fluoride, whose gap may be several eV too narrow.", "r²SCAN+U+rVV10 can choose the wrong magnetic order, or give one to a crystal that really has none."], "caution": "Some of these results are doubtful; see the notes after them.", "values": {"gap_slope_with_pressure_meV_per_GPa": -14.8, "gap_slope_with_log_volume_eV": 0.36, "least_direct_gap_slope_with_log_volume_eV": 0.3, "log_moment_slope_with_log_volume": 0.0, "hydrostatic_bulk_modulus_GPa": 24.2}, "structure": {"cell": {"a": 4.928, "b": 5.356, "c": 8.701, "alpha": 74.64, "beta": 90.34, "gamma": 63.88}, "sites": [["Co", "1a", 0, 0, 0], ["Ta", "2i", 0.2627, 0.5161, 0.7289], ["F", "2i", 0.0299, 0.263, 0.4502], ["F", "2i", 0.0078, 0.7377, 0.8673], ["F", "2i", 0.0664, 0.2644, 0.8028], ["F", "2i", 0.4536, 0.7413, 0.0673], ["F", "2i", 0.4541, 0.7503, 0.7096], ["F", "2i", 0.463, 0.7359, 0.3708]], "relaxed_in": "r²SCAN+U+rVV10 (U = 2.3 eV on Co)", "starting_structure": "a guess, made by putting other elements into another crystal's structure, and relaxing or resizing it with learned potentials"}, "ground_state": {"method": "r²SCAN+U+rVV10", "program": "dft", "energy_above_hull_meV_per_atom": 0, "band_gap_eV": 3.97, "band_gap_with_spin_orbit_eV": 3.96, "magnetic_order": "ferromagnetic", "kind_of_order_is_decided_in_this_method": false}, "notes_on_the_results": {"notes": ["With 2% less and more volume (steps of 0.02 in ln V), and the shape and atoms relaxed, in the same magnetic order, the pressure changes by +0.53 and −0.44 GPa, which is a bulk modulus of 24.2 GPa. Each 1% of volume changes a by 0.40%, b by 0.20% and c by 0.42%, and the angles too.", "The r²SCAN+U+rVV10 gap changes by −7 meV when squeezed and by +7 meV when stretched, so dE/d ln V is 0.36 eV and dE/dP is −14.8 meV per GPa.", "The least direct gap changes by −6 meV when squeezed and by +6 meV when stretched, so its dE/d ln V is 0.30 eV and its dE/dP is −12.6 meV per GPa.", "The integral of the spin density's size, which is 0.20 μB per atom, changes by 0.00% when squeezed and by −0.01% when stretched, so d ln m/d ln V is 0.00. The net moment doesn't change.", "A slope of under 1 eV in the volume is within the method's error, so even its sign is unsure.", "The remaining notes are on the crystal's structure and ground state.", "The magnetic order is undecided, since the lowest states are too close to rank with confidence."]}, "run_times": {"this_property": ["r²SCAN+U+rVV10 relaxation in a fixed cell, 11 runs (15 atoms, 224 k-points, spin-polarised): from 30 s (1 step) to 2.3 min (6 steps) on 16 vCPUs (AMD EPYC), summing to 15 min.", "r²SCAN+U+rVV10 single point with band energies, 3 runs (15 atoms, 224 k-points, bands at 90 k-points, spin-polarised): 28 to 47 s each on 16 vCPUs (AMD EPYC), summing to 1.7 min.", "Together these used 4.4 vCPU-hours."]}}